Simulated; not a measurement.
{"formula": "Cr2MnB2", "space_group": "P4/mbm", "property": "relaxed structure and formation energy", "method": {"name": "r²SCAN", "program": "dft", "known_error": "On magnetic metals in our tests, it missed measured formation enthalpies by 0.08 eV per atom and volumes by 2% on average. Its competing phases and elements may have used any of our builds. Put on one zero, their energies agreed within 0.13 meV per atom in nine of ten, but about one magnetic run in fifty ended in another state."}, "notes": ["A learned potential took the relaxation's first steps, and DFT finished it. No distortion of lower symmetry was looked for, except any that an order of spins or orbitals brings, so the crystal may be unstable against one.", "The hull is built from a list of measured and predicted phases of these elements, in the same method. Most of those were relaxed by a learned potential and then loosely by DFT, which in a few left the potential's cell as it was.", "In our tests the cohesive energies of 22 transition metals missed by 0.4 eV per atom on average, and a compound carries its elements' errors in proportion.", "The states at the Fermi level are averaged over about 0.1 eV.", "Our list of phases has no other structure of this formula, so none was compared.", "r²SCAN puts the magnetic metals Cr, Fe and Co too low in energy beside many of their compounds, so one that has been made can seem unstable, most of all where that element is among its competing phases. In our tests, the formation energies of CoSb, Co₂P, Zr₂Co, HfCo₂, FeGe, FeSi and Cr₃Si lay about 0.1 to 0.2 eV per atom above measured ones, but those of Pt's alloys with Cr or Fe (CrPt₃, FePt, FePt₃ and Fe₃Pt) lay about as far below.", "r²SCAN can give a metal moments that are too large, or that the real one lacks, and can choose the wrong order."], "structure": {"cell": {"a": 5.533, "c": 2.934}, "sites": [["Cr", "4g", 0.1765, 0.6765, 0], ["Mn", "2b", 0, 0, 0.5], ["B", "4h", 0.3858, 0.8858, 0.5]], "relaxed_in": "r²SCAN", "before_relaxation": {"source": "a calculated one from the Alexandria database", "space_group": "P4/mbm", "cell": {"a": 5.527, "c": 2.88}, "sites": [["Cr", "4g", 0.1745, 0.6745, 0], ["Mn", "2b", 0, 0, 0.5], ["B", "4h", 0.3839, 0.8839, 0.5]]}}, "values": {"formation_energy_eV_per_atom": -0.347, "energy_above_hull_meV_per_atom": 10, "cohesive_energy_eV_per_atom": 4.86, "band_gap_eV": 0.0, "states_at_fermi_level_per_eV_per_atom": 0.31, "unenhanced_sommerfeld_coefficient_mJ_per_K2_per_mol_of_atoms": 0.74, "density_g_per_cm3": 6.68, "volume_Å3_per_atom": 8.98, "magnetic_order": "antiferromagnetic", "kind_of_order_is_decided_in_this_method": true, "net_moment_μB_per_formula_unit": 0.0, "dimensions_of_bonding": 3, "is_polar": false, "nearest_neighbours_Å": {"B–B": 1.79, "Cr–B": 2.2, "Mn–B": 2.23}, "neighbours": {"Cr": "6 B at 2.20 Å, 4 Mn at 2.51 Å and 7 Cr (1 at 2.76, 4 at 2.88 and 2 at 2.93 Å)", "Mn": "4 B at 2.23 Å, 8 Cr at 2.51 Å and 2 Mn at 2.93 Å", "B": "1 B at 1.79 Å, 6 Cr at 2.20 Å and 2 Mn at 2.23 Å"}, "lowest_mixture_of_other_formulas": [{"formula": "CrB", "space_group": "I4_1/amd", "share_of_atoms": 0.4, "formation_energy_eV_per_atom": -0.424, "structure_is_from": "the Materials Project"}, {"formula": "MnB", "space_group": "Pnma", "share_of_atoms": 0.4, "formation_energy_eV_per_atom": -0.468, "structure_is_from": "the Materials Project"}, {"formula": "Cr", "share_of_atoms": 0.2}], "energy_above_that_mixture_meV_per_atom": 10}, "notes_on_the_results": {"notes": ["The formation energy is relative to antiferromagnetic bcc Cr, antiferromagnetic δ-Mn (lower in r²SCAN than its usual form) and α-rhombohedral B.", "The relaxed crystal is itself among the listed phases, one built by analogy with a form of W₂MnB₂."]}, "run_times": {"relaxation_and_ground_state": ["The learned potential PET-OMat, first guess at the structure, which DFT may not use (10 atoms): 11 s on 4 vCPUs (AMD EPYC).", "r²SCAN single point, 14 runs (10 atoms): from 8 s (450 k-points, light settings) to 33 s (1,000 k-points, spin-polarised) on 4 vCPUs, summing to 4.1 min.", "r²SCAN single point, 14 runs (spin-polarised): from 8 s (10 atoms, 450 k-points, light settings) to 30 s (20 atoms, 500 k-points) on 16 vCPUs (AMD EPYC), summing to 3.5 min.", "r²SCAN relaxation, 6 runs (spin-polarised): from 11 s (10 atoms, 448 k-points, 6 steps) to 31 s (20 atoms, 224 k-points, 7 steps) on 16 vCPUs (AMD EPYC), summing to 1.9 min.", "r²SCAN single point (10 atoms, 448 k-points, spin-polarised, light settings): 28 s on 16 vCPUs (AMD EPYC).", "r²SCAN single point with band energies (20 atoms, 500 k-points, bands at 220 k-points, spin-polarised): 39 s on 16 vCPUs (AMD EPYC).", "Together these used 2.0 vCPU-hours."]}}